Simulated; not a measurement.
{"formula": "CaAgIn3", "space_group": "I4mm", "property": "orbital make-up of the electronic states", "method": {"name": "r²SCAN, with Löwdin's projections of the states", "program": "our DFT code", "known_error": "In our tests on 61 crystals, our DFT code and VASP agreed within 0.05 eV on a centre and 1 point on a share nine times in ten, but another choice of orbitals often changes a share by 10 to 60% of itself, and typically moves a centre by 0.1 eV, or by 0.3 for an early metal's d and 0.7 for a metal's p."}, "notes": ["Our DFT code projects the states on free atoms' orbitals, made orthogonal by Löwdin's method, and our own script averages over energy, so counts and shares are approximate.", "A shell's centre is the mean energy of the middle 80% of its filled states, over all its element's atoms, and its marks are the means around their 10% and 90% points. Its count includes its share of the bonds, so a formally empty shell has one too.", "Energies are from the Fermi level, and states are counted down to −12 eV, or −17 for In 5s and In 5p. A shell may have gaps between its marks, so its centre is a mean and needn't be a level. Weight in a distant band can pull a mark far out, and the centre too.", "Densities of states are of both spins, and are converged to about 5%, except beside narrow peaks and in dips. Those at the Fermi level are averaged over about 0.1 eV, so beside a steep edge they take in its tail.", "The rest of the states lies in shells that aren't named, such as most elements' outer s, or in no orbital, as between the atoms. Most metals' empty p shells aren't projected on, so their neighbours' counts and shares take in part of that weight.", "The empty d shell of Ca is projected on for the shares, and not for the counts.", "The d shell of Ca is wide enough to take in part of the neighbours' states, so its weight at the Fermi level can be too high.", "These states are calculated without spin–orbit coupling, which would split In 5p."], "structure": {"cell": {"a": 4.432, "c": 12.93}, "sites": [["Ca", "2a", 0, 0, 0], ["Ag", "2a", 0, 0, 0.4078], ["In", "2a", 0, 0, 0.6152], ["In", "4b", 0, 0.5, 0.2703]], "relaxed_in": "r²SCAN", "starting_structure": "a calculated one from the Alexandria database"}, "values": {"filled_shells": {"Ag 4d": {"electrons_per_atom": 9.8, "centre_eV": -5.31, "lower_mark_eV": -5.9, "upper_mark_eV": -4.6}, "In 5s": {"electrons_per_atom": 1.2, "centre_eV": -5.54, "lower_mark_eV": -8.7, "upper_mark_eV": -1.7}, "In 5p": {"electrons_per_atom": 2.4, "centre_eV": -2.82, "lower_mark_eV": -7.0, "upper_mark_eV": -0.5}}, "states_at_the_fermi_level_per_eV_per_atom": 0.29, "mean_states_per_eV_per_atom_in_ranges_from_the_fermi_level": {"−1.5 to 0 eV": 0.45, "−0.3 to 0 eV": 0.35, "0 to 0.3 eV": 0.27, "0 to 1.5 eV": 0.3}, "shares_at_the_fermi_level_percent": {"In 5p": 65, "Ca 3d": 16, "In 5s": 8, "Ag 4d": 3, "the rest": 8}, "states_at_the_fermi_level_per_eV_per_atom_of_its_element": {"Ca 3d": 0.23, "Ag 4d": 0.037, "In 5s": 0.04, "In 5p": 0.31}}, "ground_state": {"method": "r²SCAN", "program": "our DFT code", "energy_above_hull_meV_per_atom": 34, "magnetic_order": "none"}, "notes_on_the_results": {"notes": ["Within 1.5 eV of the Fermi level the density of states, per eV and atom and averaged over about 0.1 eV, is highest (0.74) at +1.45 eV. Within 1.5 eV of the Fermi level it is lowest (0.17) at +0.85 eV."]}, "run_times": {"this_property": ["Our DFT code, r²SCAN single point with density of states, 2 runs (5 atoms, 9×9×9 k-mesh, 16×16×16 k-mesh for the density of states): 18 to 24 s each on 16 vCPUs (AMD EPYC).", "Of these, the runs added for the analysis of the shells (methods run: r²SCAN) used 6.4 vCPU-minutes.", "Of these, the runs added for the analysis of the Fermi level (methods run: r²SCAN) used 4.8 vCPU-minutes.", "A calculation may also rest on runs that weren't added for it."]}}